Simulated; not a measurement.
{"formula": "Sr2ZrIrO6", "space_group": "Fm-3m", "property": "relaxed structure and formation energy", "method": {"name": "r²SCAN", "program": "Our DFT code, and our DFT code for spin–orbit coupling, in r²SCAN's locally collinear form", "known_error": "On oxides and halides in our tests, it missed measured formation enthalpies by 0.07 eV per atom and volumes by 1% on average. Its competing phases and elements may have used any of our builds. Put on one zero, their energies agreed within 0.13 meV per atom in nine of ten, but about one magnetic run in fifty ended in another state."}, "notes": ["A learned potential took the relaxation's first steps, and DFT finished it. No distortion of lower symmetry was looked for, except any that an order of spins or orbitals brings, so the crystal may be unstable against one.", "The values with spin–orbit coupling rest on a further run, with no atom moved and the spins started along c. All the others leave it out. In our tests on six compounds, our DFT code and VASP differed by 0.01 eV per atom on average in the coupling's effect on the formation energy.", "The hull is built from a list of measured and predicted phases of these elements, in the same method. Most of those were relaxed by a learned potential and then loosely by DFT, which in a few left the potential's cell as it was.", "In our tests the cohesive energies of 22 transition metals missed by 0.4 eV per atom on average, and a compound carries its elements' errors in proportion.", "The states at the Fermi level are averaged over about 0.1 eV.", "Without a U, r²SCAN can turn an insulating oxide or halide with moments into a metal.", "The magnetic orders were compared without spin–orbit coupling, which is strong on Ir, and can change which is lowest.", "r²SCAN can give a metal moments that are too large, or that the real one lacks, and can choose the wrong order."], "caution": "Some of these results are doubtful; see the notes after them.", "values": {"formation_energy_eV_per_atom": -2.713, "energy_above_hull_meV_per_atom": 10, "cohesive_energy_eV_per_atom": 6.06, "band_gap_eV": 0.0, "states_at_fermi_level_per_eV_per_atom": 0.3, "unenhanced_sommerfeld_coefficient_mJ_per_K2_per_mol_of_atoms": 0.71, "density_g_per_cm3": 7.0, "volume_Å3_per_atom": 13.16, "magnetic_order": "ferromagnetic", "kind_of_order_is_decided_in_this_method": true, "net_moment_μB_per_formula_unit": 1.0, "formation_energy_with_spin_orbit_eV_per_atom": -2.732, "band_gap_with_spin_orbit_eV": 0.0, "states_at_fermi_level_with_spin_orbit_per_eV_per_atom": 0.24, "dimensions_of_bonding": 3, "is_polar": false, "nearest_neighbours_Å": {"Ir–O": 1.98, "Zr–O": 2.06, "Sr–O": 2.85}, "neighbours": {"Sr": "12 O at 2.85 Å [SrO₁₂ cuboctahedron]", "Zr": "6 O at 2.06 Å [ZrO₆ octahedron]", "Ir": "6 O at 1.98 Å [IrO₆ octahedron]", "O": "1 Ir at 1.98 Å, 1 Zr at 2.06 Å (Ir–O–Zr 180°) and 4 Sr at 2.85 Å"}, "shortest_distances_of_other_pairs_Å": {"Sr–Zr": 3.5, "Sr–Ir": 3.5}, "lowest_mixture_of_other_formulas": [{"formula": "SrIrO3", "space_group": "Cmcm", "share_of_atoms": 0.5, "formation_energy_eV_per_atom": -1.845, "structure_is_by_analogy": true}, {"formula": "SrZrO3", "space_group": "Pnma", "share_of_atoms": 0.5, "formation_energy_eV_per_atom": -3.592, "structure_is_from": "the Materials Project"}], "energy_above_that_mixture_meV_per_atom": 6}, "structure": {"cell": {"a": 8.074}, "sites": [["Sr", "8c", 0.25, 0.25, 0.25], ["Zr", "4a", 0, 0, 0], ["Ir", "4b", 0.5, 0.5, 0.5], ["O", "24e", 0.2547, 0, 0]], "relaxed_in": "r²SCAN", "before_relaxation": {"source": "a calculated one from the Alexandria database", "space_group": "Fm-3m", "cell": {"a": 8.162}, "sites": [["Sr", "8c", 0.25, 0.25, 0.25], ["Zr", "4a", 0, 0, 0], ["Ir", "4b", 0.5, 0.5, 0.5], ["O", "24e", 0.2549, 0, 0]]}}, "notes_on_the_results": {"notes": ["Through its 12 O, Sr shares faces with 6 Sr, 4 Zr and 4 Ir, and corners with 12 Sr. Through its 6 O, Zr shares faces with 8 Sr, and corners with 6 Ir. Through its 6 O, Ir shares faces with 8 Sr, and corners with 6 Zr.", "The formation energy is relative to fcc Sr (ferromagnetic in r²SCAN, unlike the real metal; the moments lower that metal by about 8 meV per Sr atom), ω-Zr (lower in r²SCAN than its usual form), fcc Ir and O₂ molecules.", "The crystal lies 10 meV per atom above another structure of this formula, one built by analogy with a form of Sr₂LuIrO₆, in space group P2_1/c. That structure has a formation energy of −2.723 eV per atom and 13.1 Å³ per atom, and is listed with 20 atoms in its primitive cell. On its own mesh of k-points, that structure's gap is zero in r²SCAN (a full calculation may find another magnetic order, and a gap that differs by about 1 eV).", "The Ir ions lie on a symmetry axis and, by a rough count from the net moment, may have their d level partly filled. Uniform strains that split it led to no clearly lower state, but no run started from a Jahn–Teller distortion that alternates from ion to ion. So r²SCAN could have missed a gap that needs such a distortion, or an order of the orbitals or charges.", "Spin–orbit coupling takes its largest spin moment from 0.46 to 0.24 μB.", "The run with the coupling was started afresh, and also from larger moments. The starts ended within 0.1 meV per atom of each other, and the first is given.", "With spin–orbit coupling, Ir's spin density can point many ways within each atom, and r²SCAN has no unique form for that. The run with it takes the locally collinear form, which follows the spin's direction at each point. The gap and Ir's spin can depend strongly on that choice, and on the code. The projected form, which is our DFT code's default and takes only the spin along one axis, tends to give narrower gaps, and the multicollinear form wider ones. None is known to be the most accurate. We haven't tested this form's energies or densities of states against another code."]}, "run_times": {"relaxation_and_ground_state": ["The learned potential PET-MAD, first guess at the structure, which DFT may not use (10 atoms): 9 s on 4 vCPUs (Intel Xeon).", "Our DFT code, r²SCAN single point, 20 runs: from 5 s (10 atoms, 5×5×5 k-mesh, light settings) to 21 s (20 atoms, 108 k-points, spin-polarised, light settings) on 4 vCPUs (AMD EPYC), summing to 3.2 min.", "Our DFT code, r²SCAN single point, 2 runs (40 atoms, spin-polarised): 15 s (64 k-points, light settings) and 47 s (256 k-points) on 16 vCPUs.", "Our DFT code, r²SCAN relaxation (10 atoms, 7×7×7 k-mesh, spin-polarised, 5 steps): 7 s on 16 vCPUs (AMD EPYC).", "Our DFT code, r²SCAN single point with band energies (10 atoms, 1,024 k-points, bands at 72 k-points, spin-polarised): 7 s on 16 vCPUs (AMD EPYC).", "Our DFT code, r²SCAN single point with band energies (10 atoms, 1,024 k-points, bands at 5 k-points, spin-polarised): 13 s on 4 vCPUs (AMD EPYC).", "Our DFT code, r²SCAN single point (10 atoms, 5×5×5 k-mesh, with the density of states on a finer mesh, spin-polarised): 17 s on 4 vCPUs (Intel Xeon).", "Our DFT code, r²SCAN+SOC single point, 2 runs (10 atoms, 5×5×5 k-mesh, with the density of states on a finer mesh): 1.8 to 2.4 min each on 4 vCPUs (Intel Xeon).", "Together these used 52 vCPU-minutes."]}}